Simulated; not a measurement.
{"formula": "Ac4CuO7", "space_group": "C2/m", "property": "Bader charges", "method": {"name": "r²SCAN+U (U = 3 eV on Cu), with Bader's analysis of the density", "program": "our DFT code", "known_error": "In our tests on over 100 crystals, our DFT code's and VASP's mean charges of an element differed by 0.01 e in the median, and by about 0.3 e at most, in perchlorates, where our DFT code's match a calculation with all the electrons."}, "notes": ["Sites are numbered by element in the order of the structure's list, and are given only where an element's atoms differ by 0.05 e or more.", "A Bader charge is not an oxidation state: in a salt it's usually smaller, and in an alloy it also counts how the atoms share the space.", "Our own script averages the atoms' charges, and gives any maximum of the density on a bond between two like atoms of a non-metal or metalloid to those atoms.", "The values leave out spin–orbit coupling.", "The remaining notes are on the crystal's structure and ground state.", "In our tests on ten oxides and oxychlorides of divalent Cu, the gap in r²SCAN with a U missed measured ones by 0.4 eV on average, and was from 1.0 too narrow to 0.4 too wide.", "r²SCAN+U can choose the wrong magnetic order, or give one to a crystal that really has none."], "structure": {"cell": {"a": 13.865, "b": 4.176, "c": 9.504, "beta": 132.93}, "sites": [["Cu", "2a", 0, 0, 0], ["Ac", "4i", 0.2573, 0, 0.8512], ["Ac", "4i", 0.4181, 0, 0.6207], ["O", "2b", 0, 0.5, 0], ["O", "4i", 0.0801, 0, 0.8969], ["O", "4i", 0.2057, 0, 0.5574], ["O", "4i", 0.3665, 0, 0.2974]], "relaxed_in": "r²SCAN+U (U = 3 eV on Cu)", "starting_structure": "a calculated one from the Alexandria database"}, "values": {"mean_charges_e": {"Cu": 0.95, "Ac": 2.22, "O": -1.41}, "charges_of_unlike_sites_e": {"Ac1": 2.19, "Ac2": 2.25, "O1": -1.3, "O2": -1.36, "O3": -1.45, "O4": -1.46}, "mean_basin_volumes_Å3": {"Cu": 13.1, "Ac": 21.4, "O": 14.7}}, "ground_state": {"method": "r²SCAN+U", "program": "our DFT code", "energy_above_hull_meV_per_atom": 5, "magnetic_order": "antiferromagnetic"}, "run_times": {"this_property": ["Our DFT code, r²SCAN+U single point with Bader charges (24 atoms, 100 k-points, spin-polarised): 66 s on 16 vCPUs (Intel Xeon)."]}}